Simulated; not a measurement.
{"formula": "YNiSb", "space_group": "F-43m", "property": "relaxed structure and ground state", "method": {"name": "r²SCANh", "program": "dft", "in_general": "The crystal is relaxed with density functional theory in a plane-wave PAW code, using r²SCANh, a hybrid of r²SCAN with a tenth of exact exchange, with spin. DFT starts from a learned potential's guess (PET-MAD or PET-OMat) where that lies near the starting structure, and from the starting structure too where the guess goes far. A few collinear magnetic orders are tried wherever a moment survives, and the relaxation keeps the starting symmetry unless such an order lowers it. All this is at 0 K, for perfectly ordered crystals, without zero-point energy, spin–orbit coupling, a Hubbard U or long-range dispersion forces. Here r²SCAN relaxes each crystal first and searches its magnetic orders. r²SCANh then relaxes it again on a coarser k-mesh, and its energy is corrected to the usual mesh by the change that r²SCAN shows between the two. That leaves an error of about 2 meV per atom in an insulator, and up to 20 in a metal. Where both functionals give a crystal no moments and a gap of over 0.15 eV, and r²SCAN shows that the coarser mesh displaces its structure, that is corrected in the same way.", "caveats": ["Elemental Ni's magnetic order and energy are in doubt, since its d orbitals have several states. In our tests in HSE06, a ferromagnet of lower symmetry lay 0.05 eV per atom below the cubic one that was compared."]}, "notes": ["Elemental Ni's magnetic order and energy are in doubt, since its d orbitals have several states. In our tests in HSE06, a ferromagnet of lower symmetry lay 0.05 eV per atom below the cubic one that was compared."], "values": {"volume_Å3_per_atom": 21.01, "density_g_per_cm3": 7.1, "formation_energy_eV_per_atom": -1.053, "band_gap_eV": 0.68, "least_direct_gap_eV": 1.64, "magnetic_order": "none"}, "structure": {"cell": {"a": 6.317}, "sites": [["Y", "4a", 0, 0, 0], ["Ni", "4c", 0.25, 0.25, 0.25], ["Sb", "4b", 0.5, 0.5, 0.5]], "relaxed_in": "r²SCANh", "starting_structure": "a measured one from the Crystallography Open Database", "before_relaxation": {"space_group": "F-43m", "cell": {"a": 6.312}, "sites": [["Y", "4a", 0, 0, 0], ["Ni", "4c", 0.25, 0.25, 0.25], ["Sb", "4b", 0.5, 0.5, 0.5]]}}, "measured": ["Measured at an unlisted temperature: a = 6.312 Å (Proc. Rare Earth Res. Conf., 11th 2, 642, 1974; COD 1523479). The relaxed volume is 0.2% larger."], "notes_on_the_results": {"notes": ["Relaxed YNiSb: space group F-43m, 3 atoms in the primitive cell, 21.01 Å³ per atom, 7.10 g/cm³", "Neighbours: Y has 4 Ni at 2.74 Å and 6 Sb at 3.16 Å. Ni has 4 Sb at 2.74 Å and 4 Y at 2.74 Å. Sb has 4 Ni at 2.74 Å and 6 Y at 3.16 Å.", "Formation energy: −1.053 eV per atom, from hcp Y (space group P6_3/mmc, ferromagnetic in the lowest state that our search found in r²SCANh, unlike the real metal; the moments lower it by about 75 meV per atom), ferromagnetic fcc Ni (space group Fm-3m) and rhombohedral Sb (space group R-3m).", "Magnetism: no moments. No lower state with moments came from a search in r²SCAN, or from a start with high spins in r²SCANh.", "r²SCAN had relaxed the crystal to 21.14 Å³ per atom.", "Band gap (r²SCANh): 0.68 eV, indirect, from Γ to X. The least direct gap is 1.64 eV, at a point near k = (0.17, 0.06, 0). On this structure r²SCAN's gap is 0.40 eV, and its least direct gap is 1.31 eV. Here k is in the reciprocal axes of the conventional cell."]}, "run_times": {"this_calculation": ["r²SCAN single point, 5 runs (3 atoms): from 2 s (5×5×5 k-mesh) to 6 s (864 k-points) on 4 vCPUs (Intel Xeon), summing to 19 s.", "r²SCAN relaxation (3 atoms, 7×7×7 k-mesh, 4 steps): 9 s on 4 vCPUs (Intel Xeon).", "r²SCANh single point, 4 runs (3 atoms): from 6 s (6×6×6 k-mesh) to 44 s (5×5×5 k-mesh, spin-polarised) on 16 vCPUs, summing to 90 s.", "r²SCANh relaxation (3 atoms, 5×5×5 k-mesh, 4 steps): 54 s on 16 vCPUs (AMD EPYC).", "r²SCAN single point with band energies, 3 runs (3 atoms, 7×7×7 k-mesh): from 3 s (bands at 11 k-points) to 4 s (bands at 72 k-points) on 4 vCPUs, summing to 10 s.", "r²SCANh single point with band energies (3 atoms, 6×6×6 k-mesh, bands at 1 k-point): 9 s on 16 vCPUs (AMD EPYC).", "Together these used 43 vCPU-minutes."]}}